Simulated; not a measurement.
{"formula": "Nb3Mn2Ga3", "space_group": "Immm", "property": "plasma frequency and Fermi velocity", "method": {"name": "r²SCAN", "program": "The DFT code and BoltzTraP2 26.3.1", "known_error": "In our tests on 28 metals, its plasma frequencies missed the measured ones by 13% in the median and were mostly too high, most of all in the magnets Fe and FeSn, at 1.7 and 2.6 times the measured."}, "notes": ["BoltzTraP2 interpolated the bands from 2528 irreducible k-points. The sums over the Fermi surface are at 300 K, without spin–orbit coupling. The plasma frequency is Drude's, unscreened. All electrons are taken to have one mean free path λ, which isn't calculated. Correlations that make electrons heavier are left out.", "These are the figures of the magnetic order that is given, and can change much with that order.", "The remaining notes are on the crystal's structure and ground state.", "r²SCAN can give a metal moments that are too large, or that the real one lacks, and can choose the wrong order."], "structure": {"cell": {"a": 3.998, "b": 3.871, "c": 16.321}, "sites": [["Nb", "2a", 0, 0, 0], ["Nb", "4j", 0.5, 0, 0.3715], ["Mn", "4i", 0, 0, 0.2506], ["Ga", "2c", 0.5, 0.5, 0], ["Ga", "4j", 0.5, 0, 0.1341]], "relaxed_in": "r²SCAN", "starting_structure": "a calculated one from the Alexandria database"}, "values": {"plasma_frequency_eV": 2.64, "rms_fermi_velocity_1e5_m_per_s": 2.82, "resistivity_times_mean_free_path_1e-16_ohm_m2": 21.4, "lowest_plasma_frequency_eV": 1.4, "highest_plasma_frequency_eV": 3.43, "resistivity_times_mean_free_path_along_best_axis_1e-16_ohm_m2": 13.1, "resistivity_times_mean_free_path_along_worst_axis_1e-16_ohm_m2": 70.7}, "ground_state": {"method": "r²SCAN", "program": "dft", "energy_above_hull_meV_per_atom": 120, "magnetic_order": "antiferromagnetic"}, "notes_on_the_results": {"notes": ["The plasma frequency is 3.43 eV along a, 2.67 along b and 1.40 along c, with a root mean square of 2.64. On their own k-mesh, these sums have 0.53 states per eV and atom at the Fermi level.", "The resistivity times λ is 13.1 × 10⁻¹⁶ Ω m² along a, 20.2 along b and 70.7 along c, with a harmonic mean of 21.4."]}, "run_times": {"this_property": ["r²SCAN single point with band energies, 14 runs (16 atoms, 360 k-points, spin-polarised): from 64 s (bands at 70 k-points) to 3.4 min (bands at 506 k-points) on 16 vCPUs (Intel Xeon), summing to 32 min.", "BoltzTraP2, band interpolation and Boltzmann transport, 5 runs (16 atoms, 24 bands): from 4 s (70 irreducible k-points) to 48 s (2,528 irreducible k-points) on 4 vCPUs (AMD EPYC), summing to 74 s.", "Together these used 8.5 vCPU-hours."]}}